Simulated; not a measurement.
{"formula": "Rb2Ni3Se4", "space_group": "Fmmm", "property": "band gap", "method": {"name": "HSE06, without phonons or spin–orbit coupling, but for the values that name the coupling", "program": "dft", "known_error": "In our tests on eight compounds of Cr, Fe, Co or Ni without moments, HSE06's gap was always wider than the measured one, by 0.5 to 2.3 eV, about as much as it lay above plain r²SCAN's."}, "notes": ["HSE06's band edges were sought on its k-mesh, at points where the ground state's bands lie at or near their edges, and where its own levels pointed to a narrower gap. So a place that symmetry doesn't fix is usually taken from those bands, and is only rough.", "Coordinates of k are in the reciprocal axes of the conventional cell."], "structure": {"cell": {"a": 6.081, "b": 10.407, "c": 13.645}, "sites": [["Rb", "8i", 0, 0, 0.3452], ["Ni", "4a", 0, 0, 0], ["Ni", "8e", 0.25, 0.25, 0], ["Se", "16m", 0, 0.1672, 0.1122]], "relaxed_in": "r²SCAN+rVV10", "starting_structure": "a calculated one from the Open Quantum Materials Database"}, "values": {"band_gap_eV": 1.74, "gap_type": "indirect", "valence_top_at": "near k = (0.67, 0, 0)", "conduction_bottom_at": "near k = (0.43, 0, 0.99)", "least_direct_gap_eV": 2.08, "least_direct_gap_at": "near k = (0.53, 0, 0.99)", "band_gap_with_spin_orbit_eV": 1.74}, "ground_state": {"method": "r²SCAN+rVV10", "program": "dft", "energy_above_hull_meV_per_atom": 0, "band_gap_eV": 0.66, "magnetic_order": "none"}, "notes_on_the_results": {"notes": ["Spin–orbit coupling doesn't change the gap in r²SCAN on this structure, and so is taken not to change HSE06's."]}, "run_times": {"this_property": ["HSE06 single point with band energies (9 atoms, 84 k-points, bands at 8 k-points): 20 s on 16 vCPUs (AMD EPYC).", "r²SCAN single point, 2 runs (9 atoms): 9 s (48 k-points) and 29 s (192 k-points) on 4 vCPUs (Intel Xeon).", "r²SCAN single point with band energies (9 atoms, 5×5×5 k-mesh, bands at 122 k-points): 11 s on 16 vCPUs (Intel Xeon).", "r²SCAN single point with band energies, 2 runs (9 atoms, 5×5×5 k-mesh): 24 s (bands at 45 k-points) and 26 s (bands at 43 k-points) on 4 vCPUs (Intel Xeon).", "r²SCAN+SOC single point with band energies (9 atoms, 84 k-points, with a search for the band edges over many further k-points): 27 s on 16 vCPUs (Intel Xeon).", "Together these used 21 vCPU-minutes.", "Of these, the runs added for a study of the band edges with spin–orbit coupling (methods run: r²SCAN, r²SCAN+SOC) used 16 vCPU-minutes.", "A calculation may also rest on runs that weren't added for it."]}}